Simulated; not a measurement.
{"formula": "BaLaAuSe3", "space_group": "P2_1/m", "property": "Mössbauer parameters", "of": {"nucleus": "197Au"}, "method": {"name": "r²SCAN+rVV10", "program": "dft", "known_error": "Those of linear gold(I) were 11 to 38% too small, and those of square-planar gold(III) up to 1.9 mm/s off, most of all where the measured one is near zero."}, "notes": ["Spin–orbit coupling is left out, which can move the gradients at and beside Au. In our tests it moved some heavy elements' by next to nothing, and Bi's in Bi₂Se₃ by over half.", "The line was fitted to shifts from −1.47 to +2.45 mm/s, so one outside that range may be further off."], "caution": "The crystal's structure or ground state is in some doubt; see the notes after the results.", "structure": {"cell": {"a": 8.909, "b": 4.311, "c": 9.506, "beta": 103.89}, "sites": [["Ba", "2e", 0.1907, 0.25, 0.2395], ["La", "2e", 0.6766, 0.25, 0.1694], ["Au", "2e", 0.0975, 0.25, 0.5863], ["Se", "2e", 0.0977, 0.25, 0.8658], ["Se", "2e", 0.5629, 0.25, 0.8409], ["Se", "2e", 0.7598, 0.25, 0.4899]], "relaxed_in": "r²SCAN+rVV10", "starting_structure": "a calculated one from the Open Quantum Materials Database"}, "values": {"sites": {"Au": {"isomer_shift_mm_per_s": null, "quadrupole_splitting_mm_per_s": 1.16, "Vzz_1e21_V_per_m2": 10.8, "asymmetry": 0.2, "Vzz_axis": "at 65° to its shortest bond (to Se)"}}}, "ground_state": {"method": "r²SCAN+rVV10", "program": "dft", "energy_above_hull_meV_per_atom": 53, "magnetic_order": "none"}, "notes_on_the_results": {"notes": ["The parameters are for atoms at rest. Velocities are for the γ ray of 77.3 keV. The splitting has the sign of eQVzz, for the ground level's tabulated quadrupole moment Q of +547 mb (Stone, IAEA, INDC(NDS)-0833, 2021).", "At Au the isomer shift comes out as −1.67 mm/s.", "By Löwdin's projections in the DFT code, Au's d orbitals hold 9.75 electrons, and dxy + dx²−y² − (dxz + dyz)/2 − dz² is −0.01, with z along the axis of Vzz. These counts move charge from anions to cations, so they compare only between sites with like neighbours, and to about 0.03 electron. A positive imbalance makes Vzz more positive, but uneven p orbitals, which aren't counted, often outweigh it.", "The isomer shift is against a source in Pt, from the density at the nucleus by a straight line that is fitted to the measured shifts of 12 sites. It misses those by nearly a fifth of their range, so the shift isn't given as a value.", "The remaining notes are on the crystal's structure and ground state.", "The crystal's relaxation moved far from the starting structure.", "Another structure of this formula, one built by analogy with a form of BaGdAuSe₃, in space group Cmcm, lies 44 meV per atom below the crystal.", "At its size, the gap in r²SCAN+rVV10 is typically 20 to 40% too narrow, by our tests, and can be under half the real one."]}, "run_times": {"this_property": ["r²SCAN+rVV10 single point with electric field gradients (12 atoms, 100 k-points): 53 s on 4 vCPUs (Intel Xeon).", "r²SCAN+rVV10 single point (12 atoms, 100 k-points): 24 s on 16 vCPUs (Intel Xeon).", "Together these used 9.9 vCPU-minutes."]}}